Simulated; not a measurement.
{"what": "The least recoil energy that knocks F off a surface, as in sputtering and in the ion step of plasma atomic layer etching", "surface": "bare Si(100), with buckled dimers (p(2×2)), then modified (added HF: 1 in the cell, or 0.8 per nm²)", "kick": "It's given to the F atom, along the outward normal.", "series": "Other records change the material, its ending, the modifier, its coverage, the kicked atoms or the angle.", "method": "Born–Oppenheimer molecular dynamics in plane-wave PAW DFT, with r²SCAN in VASP, a cutoff of 400 eV and no dipole correction. It has a shifted 2×2 mesh, Gaussian smearing of 0.08 eV, whose free energy it follows, and the PAW files F, H and Si.", "search": "The kicked atoms are given one common velocity, and the rest start still, at 0 K. Velocity Verlet moves them on VASP's forces, with no thermostat and a time step that keeps each move under about 0.1 Å. As bonds stretch, the electrons are solved again from spin-polarised starts, and a lower state is taken. A trial near the threshold then goes back to about where that state became the lower. The energy that it still gains is added to the outward motion of the kicked atoms and their ligands. A trial ends once the leading atom has turned back, or has come clear, with whatever it carries, by 2.5 Å more than the covalent radii's sum and at least 4 Å, or by 0.8 Å less once it's over the whole slab and pulled by under 0.2 eV/Å. One that does neither in 1.6 ps or 700 steps, or that nears the slab's next image, counts as not leaving. One that is clear counts as leaving if it has energy to spare. That is its kinetic energy along the normal, less the binding that remains and the numerical drift of the total energy, of which a hot molecule, or one with atoms that weren't kicked, is charged only its rise's share. The binding comes from the slab and the fragment calculated apart, each neutral and as it stands. Kicks are tried until one that takes it off and one that doesn't lie within 6%. That assumes that a stronger kick never does less, which can fail where the atom runs into others or can take them with it. Where that seemed likely, a weaker kick was tried too.", "limits": "This is one site and one direction, and counts only the first flight. What leaves is taken to be neutral, and the electrons stay in their lowest state that was found. Their total spin is free to change, which a real flight may be too quick for, and would then cost more. There are no vibrations, which would spread the threshold, and no spin–orbit coupling, which would lower it for a heavy open-shell atom. It isn't the ion energy at which sputtering begins, since an ion passes on only part of its energy, and that has to be turned outwards.", "check_against_measurements": "Three thresholds in r²SCAN were checked against electron-beam damage. A threshold's largest part is the energy to free an atom, which was checked by 24 elements' cohesive energies, without zero-point or spin–orbit terms. In r²SCAN those are a mean of 0.36 eV (6%) off, and the differences between elements 0.51 eV (25%), of which 94% have the right sign. The three thresholds meet the marks that were set beforehand, but those differences miss theirs, of 20%, so a comparison between elemental solids is rough. Its bonds to other elements weren't checked.", "slab": "FH₁₇Si₅₆, over 118 Å². The slab was cut from the bulk crystal, with 7 atomic layers and an H-capped back. The lowest 2 layers and their H are held. Of the surface before its modification: The p(2×2) buckling stands in for the real face's closely related c(4×2). The modified layer is the lowest, in r²SCAN+rVV10 in our DFT code, of those that learned potentials proposed after 4,177 trial structures. A plasma leaves a layer that is less ordered, and often thicker. Its lattice is r²SCAN+rVV10's, from our DFT code. Its free atoms were relaxed in r²SCAN in VASP, to a largest force of 0.04 eV/Å.", "threshold_in_r²SCAN": {"eV": 6.72, "between_eV": [6.466, 6.822], "found": "where the spare energy vanishes, by interpolation", "the_F_leaves_just_above_it_as": "F", "ratio_to_the_frozen_removal_energy": 1.16}, "the_kicked_atoms": {"about": "In r²SCAN, before the kick. Bonds are judged by distance, up to 1.25 times the covalent radii's sum, but none is counted between a compound's cations, and only one for an H on a non-metal. Bader's charges scatter by about 0.1 e between like atoms, and divide a bond between the host's own atoms unreliably.", "kicked_mass_Da": 19.0, "depth_of_the_F_under_the_highest_atom_Å": 0.0, "bonds_to_the_rest_Å": {"F–Si": [1.62]}, "Bader_charges_e": {"the_kicked_F": -0.86, "mean_of_the_atoms_that_hold_it": {"Si": 0.84}}, "the_slab's_gap_on_these_k_points_eV": 0.64}, "frozen_removal_energy": {"about": "The energy to take the kicked atoms far away with every atom frozen, theirs and the slab's, as single points on the r²SCAN structure. The slab and the free atoms are each neutral, and each the lowest that a few starting spins led to. The other methods start from r²SCAN's electronic states, and only rVV10 has long-range dispersion. Nothing relaxes, so it's more than a desorption energy.", "eV": {"r²SCAN": 5.79, "r²SCAN+rVV10": 5.83, "PBEsol": 6.15, "RPBE": 5.57, "HSE06": 5.7}, "the_methods": "agree that it costs energy", "spread_eV": 0.58, "spread_%_of_r²SCAN's": 10.1, "moments_in_r²SCAN_μB": {"free F": 1, "the slab that is left": 1.0}}, "trials_in_r²SCAN": [{"kick_eV": 6.466, "outcome": "F comes clear, but would fall back", "after_fs": 84, "steps_calculated": 60, "highest_rise_Å": 3.09, "kinetic_energy_along_the_normal_eV": 0.31, "binding_that_remains_eV": 0.7, "spare_eV": -0.4, "gained_by_changes_of_spin_state_eV": 0.04, "drift_of_the_total_energy_%_of_the_kick": 0.2}, {"kick_eV": 6.822, "outcome": "F leaves", "after_fs": 64, "steps_calculated": 47, "highest_rise_Å": 2.98, "kinetic_energy_along_the_normal_eV": 0.88, "binding_that_remains_eV": 0.71, "spare_eV": 0.16, "gained_by_changes_of_spin_state_eV": 0.02, "drift_of_the_total_energy_%_of_the_kick": 0.3}, {"kick_eV": 8.409, "outcome": "F leaves", "after_fs": 46, "steps_calculated": 35, "highest_rise_Å": 3.01, "kinetic_energy_along_the_normal_eV": 2.72, "binding_that_remains_eV": 0.67, "spare_eV": 2.04, "gained_by_changes_of_spin_state_eV": 0.04, "drift_of_the_total_energy_%_of_the_kick": 0.1}], "the_slowest_flight_that_left": {"about": "In r²SCAN, after the kick of 6.822 eV. The rise, the kinetic energy and the pull are along the normal, for the centre of mass of the kicked atoms with any ligands that hung on them, less any that have broken away. Their moment is that within the PAW spheres, which hold only part of it.", "columns": ["fs", "rise_Å", "kinetic_energy_eV", "the_cell's_potential_energy_eV", "pull_back_eV_per_Å", "moment_μB"], "rows": [[6.76, 0.53, 5.25, 1.54, 3.84, 0.0], [14.83, 1.06, 3.39, 3.18, 3.0, 0.0], [23.83, 1.54, 2.18, 4.26, 2.15, 0.0], [35.83, 2.04, 1.41, 5.07, 1.08, 0.42], [49.33, 2.51, 1.05, 5.49, 0.51, 0.48]], "hardest_pull_eV_per_Å": 3.91, "at_a_rise_of_Å": 0.45, "as_F_comes_clear": {"angle_from_the_normal_deg": 16, "kinetic_energy_of_its_sideways_motion_eV": 0.08, "kinetic_energy_of_the_slab_eV": 0.31, "largest_move_of_an_atom_of_the_slab_Å": 0.52}}, "least_energy_of_a_particle_that_could_give_the_kick": {"about": "By the kinematics of one elastic head-on collision, from the r²SCAN threshold. They hold only for one direct hit from behind the atom, as by an electron that has crossed a thin foil, and aren't thresholds for a plasma's ions.", "an_ion_eV": {"He": 11.7, "Ne": 6.73, "Ar": 7.69, "Kr": 11.2, "Xe": 15.2}, "an_electron_keV": 55.2}, "tests_of_the_method": {"The frozen removal energy in r²SCAN on a Γ-centred 3×3 mesh": {"eV": 5.79, "difference_eV": 0.0, "difference_%": 0.0}}, "structure": {"about": "In Å, with atoms counted from 0.", "cell": [[10.872, 0.0, 0.0], [0.0, 10.872, 0.0], [0.0, 0.0, 24.4]], "symbols": ["Si", "Si", "Si", "Si", "Si", "Si", "Si", "Si", "Si", "Si", "Si", "Si", "Si", "Si", "Si", "Si", "H", "H", "H", "H", "H", "H", "H", "H", "H", "H", "H", "H", "H", "H", "H", "H", "Si", "Si", "Si", "Si", "Si", "Si", "Si", "Si", "Si", "Si", "Si", "Si", "Si", "Si", "Si", "Si", "Si", "Si", "Si", "Si", "Si", "Si", "Si", "Si", "Si", "Si", "Si", "Si", "Si", "Si", "Si", "Si", "Si", "Si", "Si", "Si", "Si", "Si", "Si", "Si", "H", "F"], "positions": [[5.436, 5.436, 2.928], [8.154, 8.154, 2.928], [5.436, 0.0, 2.928], [8.154, 2.718, 2.928], [0.0, 5.436, 2.928], [2.718, 8.154, 2.928], [0.0, 0.0, 2.928], [2.718, 2.718, 2.928], [9.513, 6.795, 4.287], [1.359, 9.513, 4.287], [9.513, 1.359, 4.287], [1.359, 4.077, 4.287], [4.077, 6.795, 4.287], [6.795, 9.513, 4.287], [4.077, 1.359, 4.287], [6.795, 4.077, 4.287], [4.622, 4.638, 2.007], [6.25, 6.233, 2.007], [7.356, 7.339, 2.007], [8.951, 8.968, 2.007], [4.644, 10.056, 2.0], [6.227, 0.815, 2.0], [7.338, 1.927, 2.0], [8.969, 3.509, 2.0], [0.791, 6.251, 2.0], [10.08, 4.62, 2.0], [3.533, 8.945, 2.0], [1.903, 7.362, 2.0], [0.814, 0.798, 2.007], [10.057, 10.074, 2.007], [1.92, 1.904, 2.007], [3.515, 3.532, 2.007], [8.109, 5.481, 5.642], [-0.011, 8.164, 5.647], [8.188, -0.04, 5.645], [10.879, 2.711, 5.646], [1.381, 6.784, 6.919], [4.063, 9.526, 6.884], [1.341, 1.377, 7.092], [4.101, 4.069, 7.092], [0.001, 5.434, 8.239], [2.76, 8.139, 8.223], [-0.014, 0.005, 8.487], [2.714, 2.732, 8.486], [3.963, 6.838, 9.761], [6.752, 9.628, 9.762], [4.13, 1.264, 9.71], [6.951, 4.085, 9.775], [2.313, 5.87, 11.19], [4.984, 8.606, 10.942], [3.286, -0.568, 10.933], [6.199, 2.006, 10.49], [13.547, 0.042, 5.638], [5.425, 2.728, 5.647], [13.629, -5.47, 5.645], [16.327, -2.737, 5.639], [6.805, 1.336, 6.92], [9.488, 4.102, 6.906], [6.781, -4.062, 7.106], [9.521, -1.382, 7.093], [5.449, -0.043, 8.223], [8.154, 2.718, 8.239], [5.434, -5.436, 8.517], [8.154, -2.716, 8.517], [9.367, 1.358, 9.767], [12.233, 4.221, 9.768], [9.505, -4.234, 9.774], [12.326, -1.412, 9.708], [7.721, 0.405, 11.192], [10.178, 3.412, 10.505], [8.604, -5.886, 11.229], [11.582, -3.479, 10.492], [5.316, 8.274, 12.357], [2.845, -0.129, 12.427]], "held_atoms": [0, 1, 2, 3, 4, 5, 6, 7, 8, 9, 10, 11, 12, 13, 14, 15, 16, 17, 18, 19, 20, 21, 22, 23, 24, 25, 26, 27, 28, 29, 30, 31], "kicked_atoms": [73], "direction_of_the_kick": [0, 0, 1], "moves_of_over_0.2_Å_by_the_end_of_the_trial_at_6.822_eV": {"Si 46": [-0.07, -0.08, 0.23], "Si 50": [-0.06, 0.05, 0.52], "Si 67": [0.08, 0.07, 0.23], "F 73": [0.32, -0.34, 2.98]}}, "run_times": ["r²SCAN relaxation in VASP (74 atoms): 359 s on 32 vCPUs (AMD EPYC).", "single point in VASP (r²SCAN), 7 runs (73 to 74 atoms): 64 to 355 s each on 32 vCPUs (AMD EPYC, Intel Xeon).", "single points of a free atom or molecule in VASP, in several spin states (r²SCAN) (1 atoms): 45 s on 16 vCPUs (AMD EPYC).", "a leg of a r²SCAN trajectory in VASP, 4 runs (74 atoms): 1,371 to 4,632 s each on 32 vCPUs (AMD EPYC, Intel Xeon).", "single points in VASP (r²SCAN, r²SCAN+rVV10, PBEsol, RPBE), 2 runs (73 to 74 atoms): 142 to 183 s each on 32 vCPUs (AMD EPYC).", "single points of a free atom or molecule in VASP, in several spin states (r²SCAN, r²SCAN+rVV10, PBEsol, RPBE) (1 atoms): 59 s on 16 vCPUs (AMD EPYC).", "r²SCAN single point in VASP, with Bader's charges by critic2 (74 atoms): 83 s on 32 vCPUs (AMD EPYC).", "single points in VASP (r²SCAN, HSE06), 2 runs (73 to 74 atoms): 776 to 781 s each on 32 vCPUs (AMD EPYC).", "single points of a free atom or molecule in VASP, in several spin states (r²SCAN, HSE06) (1 atoms): 47 s on 16 vCPUs (AMD EPYC)."]}